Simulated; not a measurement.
{"formula": "K3NpSb2Se6", "space_group": "C2/m", "property": "refractive index and optical absorption", "method": {"name": "r²SCAN+rVV10 by independent particles, moved to HSE06's gap, without excitons, local fields, phonons or spin–orbit coupling", "program": "dft", "known_error": "We have no test on magnets, and in our tests on 54 other crystals with direct gaps over 1.2 eV, it missed the refractive index measured below the gap by 3% on average."}, "notes": ["In a magnet one shift for all transitions is crude, and those within an ion's own shell, which colour many such crystals, are missing. With Np, spin–orbit coupling could lower the edge by anything from almost nothing to about 1.2 eV, and no value from this spectrum is corrected for that. If p, d or f levels of Np and Sb form a band edge, spin–orbit coupling mixes them, which can brighten a weak or forbidden transition, though not one that parity forbids, and can shrink the spread between polarisations. r²SCAN+rVV10 misplaces the f levels of Np, so the transitions from or to them are unreliable.", "Spin–orbit coupling, which is left out, splits a partly filled f shell, and may change the gap and this spectrum markedly.", "The onsets share the error of HSE06's gap. We have no test on such magnets, and in our tests on four magnetic dioxides of actinides HSE06 missed the measured gap by 0.3 eV on average.", "The remaining notes are on the crystal's structure and ground state.", "A partly filled 5f shell has several states in r²SCAN, and a calculation can end in one that is up to 0.1 eV per atom above the lowest, with another gap and another ranking of the magnetic orders.", "The ground state's moments on neptunium are the spins alone, without the orbital moments that spin–orbit coupling brings. The real moments on neptunium, and their order, may be quite different, or they may vanish.", "r²SCAN puts the filled 5f levels of neptunium too high and the empty ones too low, so the real gap may be much wider than r²SCAN's.", "With spin–orbit coupling a gap in r²SCAN+rVV10 is usually too narrow, so it needn't be nearer the real one than the gap without.", "r²SCAN+rVV10 can choose the wrong magnetic order, or give one to a crystal that really has none."], "caution": "Some of these results are doubtful; see the notes after them.", "structure": {"cell": {"a": 7.324, "b": 12.686, "c": 7.966, "beta": 107.85}, "sites": [["K", "2a", 0, 0, 0], ["K", "4g", 0, 0.3336, 0], ["Np", "2d", 0, 0.5, 0.5], ["Sb", "4h", 0, 0.1668, 0.5], ["Se", "4i", 0.2322, 0, 0.711], ["Se", "8j", 0.2394, 0.3309, 0.711]], "relaxed_in": "r²SCAN+rVV10", "starting_structure": "a calculated one from the Alexandria database"}, "values": {"refractive_index_at_long_wavelengths": 2.73, "electronic_permittivity": 7.46, "refractive_index_at_589_nm": 3.06, "refractive_index_at_589_nm_by_polarisation": {"perpendicular to the ab plane": 2.77, "along b": 3.2, "along a": 3.2}, "birefringence_at_long_wavelengths": 0.275, "birefringence_at_589_nm": 0.431, "abbe_number": null, "onset_of_direct_absorption_at_1_per_μm_eV": 2.38, "onset_above_band_gap_eV": 0.38, "onset_of_direct_absorption_at_10_per_μm_eV": 3.16, "direct_absorption_at_589_nm_per_μm": 0.075, "efficiency_of_an_ideal_solar_cell_0.5_μm_thick_by_direct_absorption_percent": 13.6}, "ground_state": {"method": "r²SCAN+rVV10", "program": "dft", "energy_above_hull_meV_per_atom": 16, "magnetic_order": "antiferromagnetic"}, "notes_on_the_results": {"notes": ["Every transition is moved up by 0.82 eV, which makes the least direct gap 2.00 eV, as in HSE06. That is also its band gap.", "The transition across r²SCAN+rVV10's least direct gap is forbidden or nearly so: its Kane energy 2|p|²/m is under 0.01 eV. The first transition at that point whose mean Kane energy is 1 eV or more lies 1.17 eV higher.", "Direct absorption that is under 1 per μm, but can still matter in a thick piece, begins at the least direct gap of 2.00 eV.", "Some polarisation reaches 1 per μm at 2.35 eV, and at 2.59 eV all of them do, a spread of 0.25 eV. The first polarisation lies along a and the last nearly perpendicular to the ab plane, 84° apart.", "Up to 9 eV, the mean ε₂, smoothed by 0.1 eV, has peaks of 1.4 at 2.7 eV, 16 at 4.4 eV and 5.1 at 7.9 eV.", "Light of 589 nm lies above the direct gap, so the index there is the real part of a complex one, which we haven't tested and which can change fast with the wavelength. The mean index rises by 0.3832 from 656 to 486 nm, for an Abbe number of 5.4, which doesn't count, since the crystal absorbs at or near those wavelengths.", "The mean indices, the absorption, its onsets and the efficiency are from n and k averaged over the three principal polarisations, whose permittivities are the eigenvalues of the complex tensor. The electronic permittivity is the mean of those eigenvalues in the static limit, and so needn't be the mean index squared. At 589 nm the three polarisations have indices of 2.77, 3.20 and 3.20, and coefficients 4πk/λ of 0.13, 0.06 and 0.04 per μm. The onsets that are given for single polarisations are for linear ones, which needn't be these. Where the polarisations differ much, a real film or powder can be far from their mean, depending on its grains' size and orientation.", "Sunlight (AM1.5G) offers 14.6 mA/cm² above the band gap of 2.00 eV, of which a film 500 nm thick on a mirror, with no reflection at its front, absorbs 8.8. With only the radiative loss of a perfect absorber with that gap, a film's efficiency would be 13.6%.", "The remaining notes are on the crystal's structure and ground state.", "The ground state's band edges weren't searched for again with spin–orbit coupling, so its gap with that may be too wide.", "Spin–orbit coupling's changes are from two runs, with it and without it. The run without it is a repeat from larger moments, since a first one ended in another state. The run without it has the ground state's energy to within 3 meV per atom, and no repeat with it ended clearly lower, though a few starts can't rule out a lower state."]}, "run_times": {"this_property": ["HSE06 single point with band energies, 2 runs (24 atoms, 12 k-points, bands at 6 k-points, spin-polarised): 14 to 21 min each on 32 vCPUs (Intel Xeon).", "PBEsol+U single point, 2 runs (24 atoms, 4 k-points, spin-polarised): 25 s to 6.2 min each on 4 vCPUs (Intel Xeon).", "PBEsol+U search for the lowest filling of the orbitals (24 atoms, 4 k-points, spin-polarised, light settings): 6.6 min on 4 vCPUs (Intel Xeon).", "r²SCAN+rVV10 single point with independent-particle optics, 2 runs (24 atoms, 60 k-points, spin-polarised): 4.3 min (1 k-point for the optics, 62 empty bands) and 82 min (148 empty bands, k·p interpolation between the k-points) on 16 vCPUs (Intel Xeon).", "Together these used 43 vCPU-hours."]}}